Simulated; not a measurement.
{"material": "amorphous Ti₉₂Pb₈ oxide", "nominal_atomic_percent": {"O": 65.75, "Pb": 2.74, "Ti": 31.51}, "how_its_cells_were_made": "The learned potential PET-MAD-S 1.6 cooled 6 melts of about 100 atoms (starting temperature 2800 to 3200 K) at 61 to 71 K/ps, with its pressure corrected to DFT's, to 45% of their starting temperature, and then to 300 K in a few ps. VASP, in r²SCAN+rVV10 without spin, then relaxed each glass's atoms and volume at 0 K. Springs kept the hot anions from pairing. So fast a quench leaves more disorder than a real glass has, and the composition may really crystallise or unmix.", "cell": "Number 2 of 5. One cell's values scatter about the glass's.", "atoms_in_the_cell": {"O": 67, "Pb": 3, "Ti": 32}, "structure": {"method": "A learned potential's quench, last relaxed in r²SCAN+rVV10 by our DFT code.", "cubic_cell_side_angstrom": 10.69, "positions_angstrom": {"O": [[6.91, 9.49, 3.34], [4.74, 6.22, 2.87], [4.58, 8.89, 4.11], [9.97, 9.53, 9.77], [4.12, 4.5, 1.28], [5.39, 8.54, 1.33], [8.31, 9.42, 1.03], [0.93, 1.67, 8.25], [5.68, 7.84, 7.7], [7.14, 3.43, 6.77], [3.28, 8.73, 6.31], [0.78, 7.14, 6.24], [9.12, 0.92, 8.68], [8.68, 7.93, 7.46], [4.43, 3.63, 7.01], [9.48, 5.61, 3.3], [7.07, 5.02, 3.59], [8.6, 3.7, 9.34], [5.65, 3.43, 9.76], [2.91, 1.66, 6.36], [2.14, 6.21, 3.87], [4.89, 2.0, 1.13], [2.7, 8.04, 2.28], [2.8, 4.2, 9.34], [10.45, 1.93, 0.21], [2.66, 6.6, 8.32], [10.42, 8.11, 1.98], [9.52, 4.53, 1.0], [2.31, 2.51, 0.9], [1.55, 4.99, 1.6], [7.36, 7.18, 2.27], [10.12, 5.52, 8.13], [6.97, 3.67, 1.59], [3.87, 6.4, 5.75], [7.01, 1.18, 3.59], [6.41, 7.24, 4.83], [3.57, 1.78, 9.15], [3.64, 10.54, 1.04], [8.58, 3.11, 4.27], [1.82, 4.4, 7.1], [8.79, 5.63, 5.76], [9.09, 8.13, 4.68], [0.29, 1.49, 5.29], [0.45, 6.6, 10.11], [3.96, 8.9, 9.5], [1.48, 9.04, 0.34], [7.2, 9.15, 9.51], [3.47, 6.83, 0.26], [0.41, 4.08, 9.85], [4.89, 5.59, 8.3], [7.95, 1.14, 1.0], [4.73, 3.58, 3.97], [2.32, 2.29, 3.68], [9.78, 0.2, 3.15], [10.56, 3.0, 2.73], [10.52, 9.95, 6.82], [6.1, 6.91, 10.09], [1.21, 8.92, 4.34], [7.38, 5.55, 8.17], [5.98, 9.76, 6.01], [9.78, 2.99, 7.12], [6.67, 0.98, 9.65], [8.65, 7.01, 10.34], [4.21, 0.74, 3.62], [1.55, 0.24, 2.45], [8.31, 0.88, 6.0], [5.56, 1.52, 5.55]], "Pb": [[0.55, 4.73, 4.66], [5.12, 0.04, 8.25], [1.34, 10.02, 8.69]], "Ti": [[9.94, 1.08, 6.73], [6.49, 2.23, 0.37], [0.58, 3.5, 1.04], [0.51, 1.45, 3.54], [5.04, 8.16, 5.94], [5.7, 7.84, 3.1], [9.96, 8.28, 6.22], [7.35, 2.19, 5.25], [10.29, 8.1, 0.16], [8.24, 10.57, 10.08], [3.51, 5.29, 7.07], [5.51, 4.47, 2.65], [7.03, 7.99, 0.67], [8.15, 6.57, 4.29], [3.87, 2.17, 4.86], [2.56, 2.59, 7.87], [10.05, 2.42, 9.26], [5.98, 4.13, 8.08], [8.54, 4.13, 2.73], [4.34, 7.09, 9.38], [9.4, 5.28, 10.03], [2.21, 7.66, 5.23], [1.14, 9.06, 2.54], [1.24, 5.46, 8.77], [3.31, 8.83, 0.6], [8.77, 4.53, 7.21], [7.28, 7.46, 8.5], [5.74, 10.55, 4.37], [3.74, 3.26, 10.58], [8.13, 0.02, 2.54], [2.92, 6.06, 2.09], [3.18, 1.22, 2.07]]}}, "density": {"method": "The volume that VASP's r²SCAN+rVV10 gave after the learned potential's quench.", "known_error": "It was 4% from the measured density (root mean square) in 45 oxide glasses and dense films.", "g_per_cm3": 4.38}, "thermal_conductivity": {"method": "Calculated by the harmonic theory of Allen and Feldman, in r²SCAN+rVV10 without spin, by our plane-wave PAW DFT code. That relaxed the cell's atoms again at its volume, to 0.003 eV/Å, and found its force constants by perturbation theory, at 500 eV and Γ. They were interpolated to 4×4×4 wavevectors, with the long-ranged forces of the Born charges. A mode's diffusivity sums its couplings to the others by the heat flux, and we gave that sum's delta function a Gaussian's standard deviation of 1.2 meV, which is four spacings of the lower half of the modes. The modes have Bose–Einstein statistics, and the structure is frozen at every temperature. Anharmonicity, the long free paths of sound waves, any electrons' heat and a film's interfaces are left out.", "known_error": "It usually reads low, and it failed its check on films. For about 55 bulk oxide glasses at room temperature, it gave a median 0.8 of the measured value, and 0.65 to 1.1 for eight in ten. About a quarter of those were measured as diffusivities, which we multiplied by our own heat capacities. For 19 oxide and nitride films the median was 0.8 too, but that range was 0.5 to 1.6, and it predicted the changes between one laboratory's films no better than assuming none. In–Zn and In–Ga–Zn oxides read 0.45 to 0.75, and no oxide of Hf or Zr could be checked. Other temperatures are nearly unchecked, and the cold values can be much lower still, as Si₃N₄'s was at 100 K.", "at_300_k_w_per_m_k": 1.06, "along_x_y_and_z_at_300_k_w_per_m_k": [1.1, 1.06, 1.04], "by_temperature_w_per_m_k": {"100 K": 0.468, "150 K": 0.697, "200 K": 0.863, "250 K": 0.98, "300 K": 1.06, "400 K": 1.17, "500 K": 1.23, "600 K": 1.26}}, "dielectric_response": {"method": "Perturbation theory in r²SCAN+rVV10 by our DFT code, on a shifted 2×2×2 mesh, with the ions' part from the harmonic modes at Γ. One soft mode can dominate that part in a cell.", "known_error": "These weren't themselves checked against measurements. In 356 oxide cells both constants were a median 2% above those of a method in VASP, whose static constant erred by about 25% against measured oxides. That one was 1.6 to 1.8 times too high for five of nine films with much La or Zr, and only 0.4 to 0.6 of the four highest measured constants, those of Nb₂O₅, SrTa₂O₆, LaLuO₃ and a bismuth borate.", "electronic_dielectric_constant": 5.5, "static_dielectric_constant": 34.0, "mean_born_charges_e": {"O": -2.69, "Pb": 3.39, "Ti": 5.31}}, "notes_on_the_results": {"remarks": ["One melt gave no relaxation. The relaxation stalled."]}, "run_times": ["r²SCAN+rVV10 relaxation, perturbation theory with a field and Allen–Feldman sums in our DFT code (102 atoms): 679 s on 16 vCPUs (AMD EPYC)."]}